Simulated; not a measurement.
{"formula": "Sr2MgIr", "space_group": "R3m", "property": "relaxed structure and formation energy", "method": {"name": "r²SCAN+rVV10", "program": "our DFT code", "known_error": "On layered crystals in our tests, it missed measured formation enthalpies by 0.08 eV per atom and volumes by 1.9% on average. Its competing phases and elements may have used any of our builds. Put on one zero, their energies agreed within 0.13 meV per atom in nine of ten, but about one magnetic run in fifty ended in another state."}, "notes": ["A learned potential took the relaxation's first steps, and DFT finished it. No distortion of lower symmetry was looked for, except any that an order of spins or orbitals brings, so the crystal may be unstable against one.", "The values with spin–orbit coupling rest on a further run, with no atom moved. All the others leave it out. In our tests on six compounds, our DFT code and VASP differed by 0.01 eV per atom on average in the coupling's effect on the formation energy.", "The hull is built from a list of measured and predicted phases of these elements, in the same method. Most of those were relaxed by a learned potential and then loosely by DFT, which in a few left the potential's cell as it was.", "In our tests the cohesive energies of 22 transition metals missed by 0.4 eV per atom on average, and a compound carries its elements' errors in proportion.", "The states at the Fermi level are averaged over about 0.1 eV.", "A label such as Sr1 counts that element's sites, in the structure's order.", "Our list of phases has no other structure of this formula, so none was compared."], "values": {"formation_energy_eV_per_atom": -0.16, "energy_above_hull_meV_per_atom": 73, "cohesive_energy_eV_per_atom": 3.49, "band_gap_eV": 0.0, "states_at_fermi_level_per_eV_per_atom": 0.65, "unenhanced_sommerfeld_coefficient_mJ_per_K2_per_mol_of_atoms": 1.54, "density_g_per_cm3": 4.75, "volume_Å3_per_atom": 34.2, "magnetic_order": "none", "formation_energy_with_spin_orbit_eV_per_atom": -0.136, "band_gap_with_spin_orbit_eV": 0.0, "states_at_fermi_level_with_spin_orbit_per_eV_per_atom": 0.68, "dimensions_of_bonding": 2, "is_polar": true, "nearest_neighbours_Å": {"Mg–Ir": 2.59, "Sr–Ir": 3.26, "Sr–Mg": 3.27}, "neighbours": {"Sr1": "3 Mg at 3.27 Å and 3 Ir at 3.27 Å", "Sr2": "3 Ir at 3.26 Å and 3 Mg at 3.27 Å", "Mg": "3 Ir at 2.59 Å and 6 Sr at 3.27 Å", "Ir": "3 Mg at 2.59 Å and 6 Sr (3 at 3.26 and 3 at 3.27 Å)"}, "shortest_distances_of_other_pairs_Å": {"Sr–Sr": 3.99}, "lowest_mixture_of_other_formulas": [{"formula": "SrMg2Ir", "space_group": "Cmcm", "share_of_atoms": 0.5, "formation_energy_eV_per_atom": -0.287, "structure_is_from": "OQMD"}, {"formula": "Sr6Ir", "space_group": "Pnma", "share_of_atoms": 0.35, "formation_energy_eV_per_atom": -0.128, "structure_is_from": "Alexandria"}, {"formula": "SrIr", "space_group": "P6_3/mmc", "share_of_atoms": 0.15, "formation_energy_eV_per_atom": -0.297, "structure_is_by_analogy": true}], "energy_above_that_mixture_meV_per_atom": 73}, "structure": {"cell": {"a": 4.485, "c": 23.562}, "sites": [["Sr", "3a", 0, 0, 0], ["Sr", "3a", 0, 0, 0.1693], ["Mg", "3a", 0, 0, 0.4179], ["Ir", "3a", 0, 0, 0.7516]], "relaxed_in": "r²SCAN+rVV10", "before_relaxation": {"source": "a calculated one from the Alexandria database", "space_group": "R3m", "cell": {"a": 4.533, "c": 23.562}, "sites": [["Sr", "3a", 0, 0, 0], ["Sr", "3a", 0, 0, 0.1696], ["Mg", "3a", 0, 0, 0.418], ["Ir", "3a", 0, 0, 0.7519]]}}, "notes_on_the_results": {"notes": ["The strongest bonds, judged by their lengths, form layers, and the shortest contact between those is Sr–Sr at 4.65 Å.", "The formation energy is relative to fcc Sr (ferromagnetic in r²SCAN+rVV10, unlike the real metal; the moments lower that metal by about 8 meV per Sr atom), hcp Mg and fcc Ir.", "No moments survive from a start with parallel spins."]}, "run_times": {"relaxation_and_ground_state": ["The learned potential PET-MAD, first guess at the structure, which DFT may not use (4 atoms): 23 s on 4 vCPUs (AMD EPYC).", "Our DFT code, r²SCAN+rVV10 single point, 3 runs (4 atoms): from 7 s (256 k-points, light settings) to 20 s (64 k-points, spin-polarised) on 4 vCPUs (AMD EPYC), summing to 40 s.", "Our DFT code, r²SCAN+rVV10 relaxation (4 atoms, 256 k-points, 5 steps): 21 s on 4 vCPUs (AMD EPYC).", "Our DFT code, r²SCAN+rVV10 relaxation (4 atoms, 1,728 k-points, 5 steps): 18 s on 16 vCPUs (AMD EPYC).", "Our DFT code, r²SCAN+rVV10 single point with band energies (4 atoms, 392 k-points, bands at 180 k-points): 26 s on 4 vCPUs (AMD EPYC).", "Our DFT code, r²SCAN+rVV10 single point with density of states (4 atoms, 1,323 k-points): 11 s on 16 vCPUs (AMD EPYC).", "Our DFT code, r²SCAN+rVV10+SOC single point with density of states (4 atoms, 1,323 k-points): 21 s on 16 vCPUs (AMD EPYC).", "Together these used 21 vCPU-minutes."]}}